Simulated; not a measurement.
{"formula": "Zr4SiAs", "space_group": "P4/mcc", "property": "relaxed structure and formation energy", "method": {"name": "r²SCAN", "program": "dft", "known_error": "On alloys and other crystals with few anions or none in our tests, it missed measured formation enthalpies by 0.05 eV per atom and volumes by 1.5% on average. Its competing phases and elements may have used one too. Put on one zero, their energies agreed within 0.13 meV per atom in nine of ten, but about one magnetic run in fifty ended in another state."}, "notes": ["A learned potential took the relaxation's first steps, and DFT finished it. No distortion of lower symmetry was looked for, except any that an order of spins or orbitals brings, so the crystal may be unstable against one.", "The hull is built from a list of measured and predicted phases of these elements, in the same method. Most of those were relaxed by a learned potential and then loosely by DFT, which in a few left the potential's cell as it was.", "In our tests the cohesive energies of 22 transition metals missed by 0.4 eV per atom on average, and a compound carries its elements' errors in proportion.", "The states at the Fermi level are averaged over about 0.1 eV.", "The formation energy is relative to ω-Zr (lower in r²SCAN than its usual form), diamond Si and black As (not its usual form).", "Our list of phases has no other structure of this formula, so none was compared."], "structure": {"cell": {"a": 6.591, "c": 5.408}, "sites": [["Zr", "8m", 0.1554, 0.3394, 0], ["Si", "2a", 0, 0, 0.25], ["As", "2c", 0.5, 0.5, 0.25]], "relaxed_in": "r²SCAN", "before_relaxation": {"source": "a calculated one from the Alexandria database", "space_group": "P4/mcc", "cell": {"a": 6.609, "c": 5.419}, "sites": [["Zr", "8m", 0.1549, 0.3387, 0], ["Si", "2a", 0, 0, 0.25], ["As", "2c", 0.5, 0.5, 0.25]]}}, "values": {"formation_energy_eV_per_atom": -0.925, "energy_above_hull_meV_per_atom": 16, "cohesive_energy_eV_per_atom": 5.98, "band_gap_eV": 0.0, "states_at_fermi_level_per_eV_per_atom": 0.33, "unenhanced_sommerfeld_coefficient_mJ_per_K2_per_mol_of_atoms": 0.77, "density_g_per_cm3": 6.61, "volume_Å3_per_atom": 19.58, "magnetic_order": "none", "dimensions_of_bonding": 3, "is_polar": false, "nearest_neighbours_Å": {"As–As": 2.7, "Si–Si": 2.7, "Zr–Si": 2.81}, "neighbours": {"Zr": "2 Si at 2.81 Å, 2 As at 2.85 Å and 11 Zr at 2.95 to 3.54 Å", "Si": "2 Si at 2.70 Å and 8 Zr at 2.81 Å", "As": "2 As at 2.70 Å and 8 Zr at 2.85 Å"}, "lowest_mixture_of_other_formulas": [{"formula": "Zr6SiAs2", "space_group": "P-62m", "share_of_atoms": 0.75, "formation_energy_eV_per_atom": -0.979, "structure_is_by_analogy": true}, {"formula": "Zr2Si", "space_group": "I4/mcm", "share_of_atoms": 0.25, "formation_energy_eV_per_atom": -0.827, "structure_is_from": "the Materials Project"}], "energy_above_that_mixture_meV_per_atom": 16}, "notes_on_the_results": {"notes": ["The relaxed crystal is itself among the listed phases, one from Alexandria.", "No lower state came from starting with parallel spins."]}, "run_times": {"relaxation_and_ground_state": ["The learned potential PET-MAD, first guess at the structure, which DFT may not use (12 atoms): 14 s on 4 vCPUs (AMD EPYC).", "r²SCAN single point, 5 runs (12 atoms): from 13 s (128 k-points, light settings) to 25 s (384 k-points) on 4 vCPUs (AMD EPYC), summing to 96 s.", "r²SCAN relaxation, 2 runs (12 atoms): 10 s (160 k-points, 5 steps) and 11 s (384 k-points, 3 steps) on 16 vCPUs (AMD EPYC).", "r²SCAN single point with band energies (12 atoms, 180 k-points, bands at 100 k-points): 10 s on 16 vCPUs (AMD EPYC).", "Together these used 16 vCPU-minutes."]}}